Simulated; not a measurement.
{"formula": "WTeO6", "space_group": "R-3", "property": "electric field gradients and quadrupole couplings", "method": {"name": "r²SCAN", "program": "dft", "known_error": "In our tests on 74 crystals, 83 quadrupole couplings of various elements lay typically 10% from the measured ones, and within 25% four times in five, though small ones can be far off."}, "notes": ["The gradients are for atoms at rest. Vzz is the tensor's principal value of largest size. A coupling is the size of eQVzz/h, for the isotope's tabulated quadrupole moment Q (Stone, IAEA, INDC(NDS)-0833, 2021).", "Spin–orbit coupling is left out, which can move the gradients at and beside W and Te. In our tests it moved some heavy elements' by next to nothing, and Bi's in Bi₂Se₃ by over half.", "We haven't compared a gradient at W with measurement, so the known error doesn't cover it.", "The remaining notes are on the crystal's structure and ground state.", "The gap in r²SCAN is typically 20 to 30% too narrow, by our tests."], "values": {"sites": {"W": {"Vzz_1e21_V_per_m2": -3.19, "asymmetry": 0.0}, "Te": {"Vzz_1e21_V_per_m2": -1.38, "asymmetry": 0.0}, "O": {"Vzz_1e21_V_per_m2": 11.8, "asymmetry": 0.04, "Vzz_axis": "towards a neighbouring Te", "isotope": "17O", "quadrupole_coupling_size_MHz": 7.32, "highest_NQR_line_MHz": 2.19}}}, "structure": {"cell": {"a": 5.069, "c": 13.114}, "sites": [["W", "3a", 0, 0, 0], ["Te", "3b", 0, 0, 0.5], ["O", "18f", 0.0003, 0.3964, 0.2504]], "relaxed_in": "r²SCAN", "starting_structure": "a calculated one from the Alexandria database"}, "ground_state": {"method": "r²SCAN", "program": "dft", "energy_above_hull_meV_per_atom": 22, "magnetic_order": "none"}, "notes_on_the_results": {"notes": ["Among the atoms of O, Vzz lies along 3 different directions.", "By Löwdin's projections, O's p orbital along the axis of Vzz holds 1.48 electrons, and the two across it 1.75 each on average. These counts move charge from anions to cations, so they compare only between sites with like neighbours, and to about 0.03 electron. In our tests such counts followed large changes of a gradient, but not always those of about 10%."]}, "run_times": {"this_property": ["r²SCAN single point with electric field gradients (8 atoms, 432 k-points): 7 s on 4 vCPUs (AMD EPYC).", "r²SCAN single point (8 atoms, 432 k-points): 8 s on 4 vCPUs (AMD EPYC).", "Together these used 60 vCPU-seconds."]}}